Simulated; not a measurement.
{"formula": "Sc3Fe", "space_group": "Cmcm", "property": "magnetic ordering temperature, exchange couplings and magnons", "method": {"name": "r²SCAN linear response, with a classical Monte Carlo", "program": "The DFT code and UppASD 6.0.2"}, "notes": ["The spins are turned slightly, with all the electrons free to relax, and the energy is mapped on E = −Σ J e·e over pairs of unit vectors, so a positive J favours parallel spins.", "The Curie–Weiss temperature is much rougher than an ordering temperature, and can have the wrong sign where couplings compete.", "A coupling's neighbours are the number of such pairs that an atom of its first site has, on average.", "An element's sites are numbered as they come in the structure.", "The remaining notes are on the crystal's structure and ground state.", "r²SCAN puts the magnetic metals Cr, Fe and Co too low in energy beside many of their compounds, so one that has been made can seem unstable, most of all where that element is among its competing phases.", "r²SCAN can give a metal moments that are too large, or that the real one lacks, and can choose the wrong order."], "caution": "Some of these results are doubtful; see the notes after them.", "structure": {"cell": {"a": 3.487, "b": 11.304, "c": 8.444}, "sites": [["Sc", "4c", 0, 0.0673, 0.25], ["Sc", "8f", 0, 0.3581, 0.0613], ["Fe", "4c", 0, 0.7416, 0.25]], "relaxed_in": "r²SCAN", "starting_structure": "a calculated one from the Alexandria database"}, "values": {"neel_temperature_K": 608, "mean_field_temperature_K": 779, "curie_weiss_temperature_K": 116, "model_keeps_the_order": true, "magnon_bandwidth_meV": 309, "fastest_magnon_speed_km_per_s": 80, "slowest_magnon_speed_km_per_s": 49, "mean_spins_by_hirshfeld_partitioning_μB": {"Fe": 1.77}, "chief_couplings": [{"pair": "Fe–Fe", "distance_Å": 3.49, "neighbours": 2, "spins": "parallel", "J_meV": 38.8}, {"pair": "Fe–Fe", "distance_Å": 4.57, "neighbours": 4, "spins": "opposed", "J_meV": -15.5}, {"pair": "Fe–Fe", "distance_Å": 5.91, "neighbours": 4, "spins": "parallel", "J_meV": 3.8}, {"pair": "Fe–Fe", "distance_Å": 6.72, "neighbours": 4, "spins": "opposed", "J_meV": -2.8}, {"pair": "Fe–Fe", "distance_Å": 6.9, "neighbours": 2, "spins": "opposed", "J_meV": -3.6}, {"pair": "Fe–Fe", "distance_Å": 6.97, "neighbours": 2, "spins": "parallel", "J_meV": 4.0}]}, "ground_state": {"method": "r²SCAN", "program": "dft", "energy_above_hull_meV_per_atom": 80, "magnetic_order": "antiferromagnetic"}, "notes_on_the_results": {"notes": ["In this calculation it is a metal. The moments on Sc1 (0.75 μB) and Sc2 (0.20 μB) count as induced, and not as spins. Induced moments are by Hirshfeld's partitioning. The spins of Fe are given the atoms' own moments, by Hirshfeld's partitioning, since the DFT code's figure for the moment that turns with each is much smaller, or of the other sign. The magnons depend on that choice, and are rough.", "All of one atom's couplings add up to: Fe +201 meV. In such a sum each counts as positive where it favours this order. The model fades them out between 12 and 24 Å, and each sum is of the faded ones, though the chief couplings are given whole. In the model, parallel spins lie 86 meV per spin above this order, with the structure held.", "In the model this order is stable against every small turn, so no spiral, canting or other order lies lower.", "The magnons are from linear spin-wave theory without anisotropy. The higher magnons would be broadened by the electrons' spin flips.", "The response is on a k-mesh of 648 points, with a smearing of 0.1 eV.", "A metal's distant couplings converge slowly. In our test on 142 metals of up to 16 atoms, by the force theorem, a k-mesh 1.5 times as fine, with the couplings faded out by 36 Å, changed the mean-field temperature by a median 1%. It changed those stiffnesses and magnon speeds that we would give as values by a median 3%, and one in ten by over 14%, and it reversed the order's stability against small turns in 9 of the metals.", "The remaining notes are on the crystal's structure and ground state.", "Against the structure on which the magnetic orders were first compared, the lowest one's relaxation strains the crystal by up to 3.0%."]}, "run_times": {"this_property": ["r²SCAN single point (8 atoms, 96 k-points, spin-polarised, light settings): 17 s on 4 vCPUs (AMD EPYC).", "r²SCAN single point with exchange couplings (8 atoms, 648 k-points, spin-polarised): 19 min on 16 vCPUs (Intel Xeon).", "UppASD, classical Heisenberg Monte Carlo temperature scan with the model's ground state and spin waves (2 spins and 692 couplings per cell, supercells of some thousands of spins): 4.8 min on 2 vCPUs (AMD EPYC).", "Together these used 5.1 vCPU-hours."]}}